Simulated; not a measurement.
{"formula": "Cs5Nb2S4Cl9", "space_group": "Immm", "property": "point defect", "of": {"defect": "Se on Cl's site", "site": ["Cl", "8l", 0, 0.254, 0.1295]}, "method": {"name": "HSE06 supercell at one k-point, with the atoms held where r²SCAN+rVV10 left them after a search in PBEsol, and corrected for its size", "program": "VASP 6.6.1, with our DFT code for the band gap and the permittivities, and pydefect 0.10.1 for the correction", "known_error": "Only two deep acceptors' levels were checked, which were 0.06 and 0.13 eV deeper than measured; it binds localised holes less deeply than our study in r²SCAN, by up to 2 eV in the widest gaps."}, "notes": ["Only the nearest neighbours are listed, so longer bonds may be left out.", "The remaining notes are on the crystal's structure and ground state.", "The gap in r²SCAN+rVV10 is typically 20 to 30% too narrow, by our tests."], "caution": "Some of these results are doubtful; see the notes after them.", "values": {"host_band_gap_eV": 2.69, "stable_charges": [0, -1], "further_charges_may_be_stable": true, "transition_levels": [{"charges": "0/-1", "above_valence_band_eV": 1.11, "below_conduction_band_eV": 1.57}]}, "structure": {"cell": {"a": 7.167, "b": 10.336, "c": 16.25}, "sites": [["Cs", "2a", 0, 0, 0], ["Cs", "8l", 0, 0.2798, 0.3369], ["Nb", "4j", 0.5, 0, 0.4106], ["S", "8n", 0.2475, 0.4029, 0], ["Cl", "2b", 0, 0.5, 0.5], ["Cl", "8l", 0, 0.254, 0.1295], ["Cl", "8m", 0.2596, 0, 0.2962]], "relaxed_in": "r²SCAN+rVV10", "starting_structure": "a calculated one from the Materials Project"}, "ground_state": {"method": "r²SCAN+rVV10", "program": "our DFT code", "energy_above_hull_meV_per_atom": 0, "magnetic_order": "none"}, "notes_on_the_results": {"notes": ["Charges from +1 to −1 were calculated, in a supercell of 60 atoms whose images lie 10.3 Å apart. There, at one mean-value k-point, away from Γ, VASP relaxed ten defect structures with PBEsol, and then, with r²SCAN+rVV10, the best at each charge that the defect held. A relaxation stops, often at its first step in the second functional, once it is predicted to gain under 4 meV more in the first or 8 meV in the second, and that gain is counted. One that runs out of steps may have up to 50 meV left. The size correction (after Kumagai and Oba) uses a static permittivity of 5.6 to 6.2 by axis. Of three sites it is on the one that is lowest at a charge of −1, by 0.28 and 0.81 eV in PBEsol. Its other charges were started only there, and on another site its levels may differ.", "VASP then ran HSE06 on three of the defect's structures and on the perfect cell, with the atoms held. Those are the states that were stable in r²SCAN or might become so, and the hybrid hasn't tested any other charge. The valence-band top is the perfect cell's highest level, moved by r²SCAN's step from its k-point to the true top, and the gap of 2.7 eV is HSE06's by our DFT code.", "As the Fermi level rises through the gap, the defect's charge goes from 0 to −1. (0/−1) lies 1.11 eV above the valence-band top and 1.57 eV below the conduction-band bottom. No positive state was found to be stable in the gap (but no starting structure put a second hole into the first one's distortion).", "Counting from the valence-band top, the study from r²SCAN+rVV10's energies, in the same gap, has (0/−1) at 1.51 eV. That study's energy at a charge of 0 isn't plain r²SCAN's, whose self-interaction tends to spread a carrier. The trapped hole's energy is taken from its orbital, as calculated in the same structure without that carrier.", "At a charge of −1, it has 1 Nb at 2.76 Å and 2 S at 2.88 Å, where Cl had 1 Nb at 2.62 Å and 2 S at 3.15 Å, and lies 0.3 Å off the site. At a charge of 0, with one unpaired electron and 76% of the atoms' spin on one Se, it has 1 Nb at 2.68 Å, 2 S at 3.16 to 3.19 Å and 1 Cl at 3.26 Å, where Cl had 1 Nb at 2.62 Å, 2 S at 3.15 Å and 1 Cl at 3.30 Å.", "With self-interaction taken out, the study in r²SCAN traps a hole 1.51 eV from the valence-band top, at a charge of 0. Methods can differ by half an eV or more on such a carrier, even on one structure.", "HSE06 often makes so wide a gap too narrow, by a few tenths of an eV or, in the widest, by over 2 eV, so levels may lie further from one edge or both than is given, and one just inside the true gap may be missed."]}, "run_times": {"this_property": ["Our DFT code, r²SCAN single point, 2 runs (20 atoms): 14 s (24 k-points) and 35 s (72 k-points) on 4 vCPUs (AMD EPYC).", "Our DFT code, r²SCAN single point with band energies, 2 runs (20 atoms, 24 k-points): 12 s (bands at 24 k-points) and 25 s (bands at 35 k-points) on 16 vCPUs (AMD EPYC).", "Our DFT code, HSE06 single point (20 atoms, 32 k-points): 1.7 min on 32 vCPUs (Intel Xeon).", "Our DFT code, r²SCAN single point with band energies (20 atoms, 45 k-points, bands at 4 k-points): 16 s on 4 vCPUs (AMD EPYC).", "Our DFT code, r²SCAN DFPT Γ-point phonons, permittivity and Born charges with their ground state (20 atoms, 24 k-points, further k-points of its own for the field's response): 68 s on 16 vCPUs (AMD EPYC).", "pydefect, finite-size charge corrections, 34 runs: 2 to 5 s each on 4 vCPUs, summing to 1.8 min.", "Its runs, timed or not, include those on the perfect crystal, and the semilocal search for the defect's structures."]}}